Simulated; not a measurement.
{"title": "First ligand exchange, on dried amorphous SiO₂, with strained, exposed Si and 1.4 free OH per nm²: HfCl₄ binds at O–H and loses Cl as HCl", "sort": "first ligand exchange", "process": "Steps of this sort occur in a precursor's half-cycle of atomic layer deposition. These molecules and this surface are one of many combinations that were calculated for comparison, and need not be a working process.", "equation": "O–H* + HfCl₄ → O–HfCl₃* + HCl", "notation": "A star marks what is bound to the surface.", "surface": "dried amorphous SiO₂, with strained, exposed Si and 1.4 free OH per nm²", "molecules": ["HfCl₄, hafnium tetrachloride", "HCl, hydrogen chloride"], "series": [{"series": "on several surfaces: HfCl₄ binds at X–H and loses Cl as HCl", "what_changes": "the surface", "here": "dried amorphous SiO₂, with strained, exposed Si and 1.4 free OH per nm²"}, {"series": "on dried amorphous SiO₂, with strained, exposed Si and 1.4 free OH per nm²: MCl₄ binds at O–H and loses Cl as HCl", "what_changes": "the central atom M", "here": "Hf"}, {"series": "on dried amorphous SiO₂, with strained, exposed Si and 1.4 free OH per nm²: HfL₄ binds at O–H and loses L as HL", "what_changes": "the ligand L", "here": "Cl"}], "method": {"slab": "The slab was cut from a glass that the learned potential PET-MAD-S 1.6 quenched from the melt, and that r²SCAN+rVV10 relaxed to zero stress. Its lower part is held, and the cut bonds there are capped with H or OH. That potential chose which silanols to condense, and annealed the top, and r²SCAN+rVV10 then chose among several forms. This is one patch of 1.5 nm² of one glass, whose sites differ from each other and from other patches'. It has strained small rings, and hollows about 5 Å deep. Its two silanols are a vicinal pair, with no hydrogen bond. One top Si is strongly flattened, and may be unusually reactive. For this record DFT relaxed all but the 34 held atoms of the slab's 95 (Si₂₉H₈O₅₈), in a periodic cell of 12.05 by 12.04 Å at 91° (1.45 nm²) that is 25 Å high.", "dft": "Plane-wave PAW DFT in our DFT code, with a cutoff of 540 eV (around which the plane waves fade out), the Γ point alone, Gaussian smearing of 0.01 eV and a dipole correction. Each gas is one molecule in a box, at the same cutoff. Structures were converged on r²SCAN+rVV10's own forces, to 0.03 eV/Å unless a doubt says otherwise, by our optimiser, in which a learned potential only chooses the next point. Each energy is then a single point with a search for lower electronic states, magnetic ones included. The values in HSE06-D3(BJ), rev-vdW-DF2, RPBE and ωB97M-V are such single points on r²SCAN+rVV10's structures, and not those methods' own minima or saddles. RPBE has no dispersion term, so can put a state that dispersion binds, as it does a large adsorbed molecule, far too high.", "search": "Paths were searched with the potential PET-MAD (PET-MAD-S 1.6, learned from r²SCAN without spin), with D3(BJ) added. From 4 choices of reacting atoms it relaxed 224 poses with the bonds half made, tried to climb from 32 of them to saddles, and drove the bonds from 20 other starts, and found 52 paths, repeats included. A second learned potential made 167 further searches for saddles and relaxed 200 poses of the adsorbed gas. 5 of the lowest paths were then tried in DFT. The record gives one that runs downhill from the gas if there is one, and otherwise the lowest, preferring those without side reactions. Each saddle has a negative curvature in DFT, and was followed down on both sides. A lower path, or another reaction altogether, may exist. Any barrier between the gas and the path's start wasn't searched for in DFT.", "zero_point_terms": "They are harmonic, from the vibrations of 8 atoms at and around the reacting bonds, with all the others held. Each is for r²SCAN+rVV10's own states, and needn't suit a method whose value is between others.", "warnings": "The optimiser's points go through the program's interface for dynamics, which can warn of a trajectory's energy whenever the search jumps to an unrelated structure. A real change of electronic state at a given structure shows against its single point, and is then listed as a doubt."}, "known_errors": ["This sort of step missed our check against measurements. Against 4 measured apparent activation energies, of silanes with silica's OH and of water with Al–CH₃, with zero-point terms added, r²SCAN+rVV10 was off by 0.27 eV on average (31% of their mean size), and too low in 2. On the same structures the error was 0.26 eV (30%) in HSE06-D3(BJ), 0.28 eV (33%) in rev-vdW-DF2, 0.48 eV (56%) in RPBE. Of 5 differences over 0.3 eV between those cases, r²SCAN+rVV10 had the right sign in 3, and was off by 0.45 eV (55%) on average. One reference was measured in supercritical CO₂, and one is our slope through two measured rates. No barrier of a metal precursor, or on a nitride, was checked. As a rough test of energies, one molecule's ligand exchanges in r²SCAN+rVV10 released this share of a whole cycle's measured heat, which includes the film's condensation: 72% for Al₂O₃.", "In 97 random steps of this kind, searched with one potential, a second search with twice the tries found a path more than 0.1 eV lower, or one with no barrier, in 16, where barriers averaged 0.9 eV. Three slower ones hadn't ended, and neither search can find a mechanism that wasn't among its routes.", "On our structures, mostly of non-metals, VASP's single points repeated 133 of r²SCAN+rVV10's barriers to 0.008 eV on average (1% of their mean size), and 159 reaction energies to 0.012 eV (1%). A finer k-mesh moved such values by under 0.01 eV on average (under 1%), and by 0.17 eV at most.", "Reactions weren't tested so.", "Energies are electronic ones, extrapolated to no smearing, with no zero-point, thermal or entropy terms and no spin–orbit coupling. They hold for this slab and coverage, and the slab's size wasn't varied for this case."], "doubts": ["Some of these results are doubtful; see the notes after them."], "reacting_bonds": {"site_and_mechanism": "at an OH bonded to one Si, with that group's own hydrogen", "bonds_to_form": ["H95–Cl98", "Hf96–O94"], "bonds_to_break": ["O94–H95"], "bonds_free_to_break_or_stay": ["Hf96–Cl98"]}, "outcome": "One saddle was found on the path.", "values": [{"quantity": "barrier", "definition": "The energy of the saddle less that of the adsorbed complex. The path itself starts 0.42 eV above the latter, and no barrier between those two was calculated.", "eV": {"r²SCAN+rVV10": 0.9, "HSE06-D3(BJ)": 0.94, "rev-vdW-DF2": 0.79, "RPBE": 0.66, "ωB97M-V": 1.03}, "agreement": "The slab's 4 methods with dispersion span 0.24 eV, or 27% of r²SCAN+rVV10's value.", "zero_point_term_to_add_eV": {"r²SCAN+rVV10": -0.14}}, {"quantity": "saddle's energy from the gas", "definition": "The energy of the saddle less that of the reactants apart. It's negative where the saddle lies below the gas's level.", "eV": {"r²SCAN+rVV10": -0.33, "HSE06-D3(BJ)": -0.41, "rev-vdW-DF2": -0.21, "RPBE": 0.81, "ωB97M-V": -0.27}, "agreement": "The slab's 4 methods with dispersion agree on the sign, and span 0.20 eV, or 61% of r²SCAN+rVV10's value. RPBE, without dispersion, has the opposite sign to r²SCAN+rVV10.", "zero_point_term_to_add_eV": {"r²SCAN+rVV10": -0.12}}, {"quantity": "reverse barrier", "definition": "The energy of the saddle less that of the path's end.", "eV": {"r²SCAN+rVV10": 0.48, "HSE06-D3(BJ)": 0.52, "rev-vdW-DF2": 0.47, "RPBE": 0.5, "ωB97M-V": 0.57}, "agreement": "The slab's 4 methods with dispersion span 0.10 eV, or 21% of r²SCAN+rVV10's value.", "zero_point_term_to_add_eV": {"r²SCAN+rVV10": -0.06}}, {"quantity": "largest rise", "definition": "Each method's own largest rise from one state to a later one, between the reactants and the products, among the states that it calculated. In r²SCAN+rVV10 it's from the adsorbed complex to the products apart.", "eV": {"r²SCAN+rVV10": 0.91, "HSE06-D3(BJ)": 0.94, "rev-vdW-DF2": 0.79, "RPBE": 0.81, "ωB97M-V": 1.03}, "agreement": "The slab's 4 methods with dispersion span 0.24 eV, or 26% of r²SCAN+rVV10's value.", "zero_point_term_to_add_eV": {"r²SCAN+rVV10": -0.14}}, {"quantity": "adsorption energy", "definition": "The energy of the adsorbed complex less that of the reactants apart. It's negative where the gas binds, before it reacts. Only places near the reacting sites were searched.", "eV": {"r²SCAN+rVV10": -1.23, "HSE06-D3(BJ)": -1.35, "rev-vdW-DF2": -1.0, "RPBE": 0.16, "ωB97M-V": -1.31}, "agreement": "The slab's 4 methods with dispersion agree on the sign, and span 0.35 eV, or 28% of r²SCAN+rVV10's value. RPBE, without dispersion, has the opposite sign to r²SCAN+rVV10.", "zero_point_term_to_add_eV": {"r²SCAN+rVV10": 0.02}}, {"quantity": "reaction energy", "definition": "The energy of the products apart less that of the reactants apart. It's negative where the step releases energy. The surface after was relaxed from this path's end, and may not be in its lowest form.", "eV": {"r²SCAN+rVV10": -0.32, "HSE06-D3(BJ)": -0.49, "rev-vdW-DF2": -0.29, "RPBE": 0.26, "ωB97M-V": -0.41}, "agreement": "The slab's 4 methods with dispersion agree on the sign, and span 0.20 eV, or 62% of r²SCAN+rVV10's value. RPBE, without dispersion, has the opposite sign to r²SCAN+rVV10.", "zero_point_term_to_add_eV": {"r²SCAN+rVV10": -0.12}}, {"quantity": "reaction energy before anything leaves", "definition": "The energy of the path's end less that of the reactants apart.", "eV": {"r²SCAN+rVV10": -0.81, "HSE06-D3(BJ)": -0.93, "rev-vdW-DF2": -0.68, "RPBE": 0.31, "ωB97M-V": -0.84}, "agreement": "The slab's 4 methods with dispersion agree on the sign, and span 0.25 eV, or 31% of r²SCAN+rVV10's value. RPBE, without dispersion, has the opposite sign to r²SCAN+rVV10.", "zero_point_term_to_add_eV": {"r²SCAN+rVV10": -0.05}}, {"quantity": "desorption energy of what leaves", "definition": "The energy of the products apart less that of the path's end. It includes the surface's relaxation afterwards, and no barrier to it was searched for.", "eV": {"r²SCAN+rVV10": 0.49, "HSE06-D3(BJ)": 0.44, "rev-vdW-DF2": 0.39, "RPBE": -0.06, "ωB97M-V": 0.43}, "agreement": "The slab's 4 methods with dispersion agree on the sign, and span 0.10 eV, or 20% of r²SCAN+rVV10's value. RPBE, without dispersion, has the opposite sign to r²SCAN+rVV10.", "zero_point_term_to_add_eV": {"r²SCAN+rVV10": -0.07}}], "rate_constants": {"about": "log₁₀ of rates in s⁻¹ over one saddle at one site, by harmonic transition-state theory. Each takes its method's energies, and r²SCAN+rVV10's quantum vibrations of the atoms that the zero-point terms cover, with those under 50 cm⁻¹ raised to that. The spread is that of the methods with dispersion. It isn't the whole error, since tunnelling, other paths, anharmonic motion and the other atoms' entropy are left out. None is given where a barrier is too low for the theory, or from a molecule that the method binds by under 3kT. They haven't been checked against measurements, and aren't rates of growth or etching.", "tables": [{"of": "From the gas over the saddle. It's for a free site and an ideal gas at 1 Torr, and holds while adsorbed molecules mostly desorb again. None is given where they would mostly fill the site.", "rates": [{"celsius": 200, "log10_per_second": {"r²SCAN+rVV10": null, "HSE06-D3(BJ)": null, "rev-vdW-DF2": 3.5, "RPBE": -7.4, "ωB97M-V": null}}, {"celsius": 300, "log10_per_second": {"r²SCAN+rVV10": 4.0, "HSE06-D3(BJ)": null, "rev-vdW-DF2": 3.0, "RPBE": -6.0, "ωB97M-V": 3.6}}, {"celsius": 400, "log10_per_second": {"r²SCAN+rVV10": 3.6, "HSE06-D3(BJ)": 4.2, "rev-vdW-DF2": 2.7, "RPBE": -4.9, "ωB97M-V": 3.2}, "spread_in_decades": 1.5}]}, {"of": "From the adsorbed complex over the saddle. The molecule can desorb instead, so this doesn't rank gases by how readily they react.", "rates": [{"celsius": 100, "log10_per_second": {"r²SCAN+rVV10": 2.3, "HSE06-D3(BJ)": 1.8, "rev-vdW-DF2": 3.8, "RPBE": null, "ωB97M-V": 0.5}, "spread_in_decades": 3.3}, {"celsius": 200, "log10_per_second": {"r²SCAN+rVV10": 4.5, "HSE06-D3(BJ)": 4.1, "rev-vdW-DF2": 5.7, "RPBE": null, "ωB97M-V": 3.1}, "spread_in_decades": 2.6}, {"celsius": 300, "log10_per_second": {"r²SCAN+rVV10": 5.9, "HSE06-D3(BJ)": 5.6, "rev-vdW-DF2": 6.9, "RPBE": null, "ωB97M-V": 4.8}, "spread_in_decades": 2.1}, {"celsius": 400, "log10_per_second": {"r²SCAN+rVV10": 6.9, "HSE06-D3(BJ)": 6.6, "rev-vdW-DF2": 7.8, "RPBE": null, "ωB97M-V": 6.0}, "spread_in_decades": 1.8}]}, {"of": "Backwards from the path's end over the saddle. The molecule can desorb instead, so this doesn't rank gases by how readily they react.", "rates": [{"celsius": 100, "log10_per_second": {"r²SCAN+rVV10": 6.8, "HSE06-D3(BJ)": 6.3, "rev-vdW-DF2": 6.9, "RPBE": null, "ωB97M-V": 5.6}, "spread_in_decades": 1.3}, {"celsius": 200, "log10_per_second": {"r²SCAN+rVV10": 8.0, "HSE06-D3(BJ)": 7.6, "rev-vdW-DF2": 8.1, "RPBE": null, "ωB97M-V": 7.1}, "spread_in_decades": 1.0}, {"celsius": 300, "log10_per_second": {"r²SCAN+rVV10": 8.8, "HSE06-D3(BJ)": 8.5, "rev-vdW-DF2": 8.9, "RPBE": null, "ωB97M-V": 8.0}, "spread_in_decades": 0.9}, {"celsius": 400, "log10_per_second": {"r²SCAN+rVV10": 9.4, "HSE06-D3(BJ)": 9.1, "rev-vdW-DF2": 9.5, "RPBE": null, "ωB97M-V": 8.7}, "spread_in_decades": 0.8}]}]}, "notes": ["A separate search over sites and conformers found no product of this equation alone that lies more than 0.05 eV below this path's."], "states": {"about": "All of these are r²SCAN+rVV10's, unless a key names another method. An atom's number is its place in the cell, and a bonded neighbour is any atom within about 1.3 times the sum of the covalent radii, which at a saddle can be a mere contact. Energies count from the surface before the step, with any arriving gas far away. An imaginary wavenumber is from DFT's curvature along a direction that the optimiser's model gave, so its size is a lower limit. Stiff vibrations are the harmonic ones above 1300 cm⁻¹, of the atoms around the reacting bonds alone. A slab's gap and edges are those of the whole thin slab at its k-points, surface states and underside included, so they aren't the material's own. Where a molecule has no bound empty level, its LUMO is a state of its box. The dipole is the whole cell's, and is positive where its positive end is on top.", "in_order": [{"state": "the surface before the step", "is": "a minimum", "lengths_Å": {"O94–H95": 0.96}, "stiff_vibrations_per_cm": [3874], "bonded_neighbours_Å": {"O94": "H95 0.96, Si79 1.62", "H95": "O94 0.96"}, "bader_charges_e": {"O94": -1.43, "H95": 0.61}, "gap_eV": {"r²SCAN+rVV10": 5.8, "HSE06-D3(BJ)": 6.91}, "band_edges_from_the_vacuum_eV": {"r²SCAN+rVV10": {"highest_filled": -8.0, "lowest_empty": -2.2}, "HSE06-D3(BJ)": {"highest_filled": -8.93, "lowest_empty": -2.02}}, "dipole_e_Å": -0.41}, {"state": "the arriving gas", "is": "a molecule of HfCl₄", "lengths_Å": {"Hf96–Cl98": 2.3}, "bonded_neighbours_Å": {"Hf96": "Cl98 2.30, Cl97 2.30, Cl99 2.30, Cl100 2.30", "Cl98": "Hf96 2.30"}, "bader_charges_e": {"Hf96": 2.39, "Cl98": -0.6}, "homo_lumo_gap_eV": {"r²SCAN+rVV10": 5.88, "HSE06-D3(BJ)": 6.82}}, {"state": "the adsorbed complex", "is": "a minimum off the path, the lowest that was found with the gas whole, which may lie at another site", "energy_eV": -1.23, "lengths_Å": {"Hf96–Cl98": 2.36, "Hf96–O91": 2.3, "Hf96–H92": 2.76}, "stiff_vibrations_per_cm": [3765], "bonded_neighbours_Å": {"O91": "H92 0.97, Si72 1.68, Hf96 2.30", "H92": "O91 0.97", "Hf96": "O91 2.30, Cl100 2.31, Cl97 2.33, Cl99 2.36, Cl98 2.36", "Cl98": "Hf96 2.36"}, "bader_charges_e": {"O91": -1.45, "H92": 0.64, "Hf96": 2.47, "Cl98": -0.64, "sum over the atoms from the gas": -0.02}, "gap_eV": {"r²SCAN+rVV10": 5.22, "HSE06-D3(BJ)": 6.33}, "dipole_e_Å": -0.58, "other_bonds_since_the_reactants": "O91–Hf96 formed"}, {"state": "the path's start", "is": "a minimum", "energy_eV": -0.81, "lengths_Å": {"H95–Cl98": 2.21, "Hf96–O94": 2.28, "O94–H95": 0.98, "Hf96–Cl98": 2.44}}, {"state": "the saddle", "is": "a saddle", "energy_eV": -0.33, "lengths_Å": {"H95–Cl98": 1.43, "Hf96–O94": 2.04, "O94–H95": 1.39, "Hf96–Cl98": 2.77}, "angles_deg": {"O94–H95–Cl98": 147, "Hf96–Cl98–H95": 60, "H95–O94–Hf96": 87, "Cl98–Hf96–O94": 66}, "imaginary_wavenumber_per_cm": 384, "stiff_vibrations_per_cm": [1502], "bonded_neighbours_Å": {"O94": "Si79 1.65, Hf96 2.04", "H95": "Cl98 1.43", "Hf96": "O94 2.04, Cl99 2.31, Cl100 2.32, Cl97 2.32, Cl98 2.77", "Cl98": "H95 1.43, Hf96 2.77"}, "bader_charges_e": {"O94": -1.47, "H95": 0.48, "Hf96": 2.48, "Cl98": -0.53}, "gap_eV": {"r²SCAN+rVV10": 5.26, "HSE06-D3(BJ)": 6.37}, "dipole_e_Å": -0.6}, {"state": "the path's end", "is": "a minimum", "energy_eV": -0.81, "lengths_Å": {"H95–Cl98": 1.33, "Hf96–O94": 1.91, "O94–H95": 3.57, "Hf96–Cl98": 2.87}, "stiff_vibrations_per_cm": [2297], "bonded_neighbours_Å": {"O94": "Si79 1.62, Hf96 1.91", "H95": "Cl98 1.33", "Hf96": "O94 1.91, Cl100 2.32, Cl99 2.33, Cl97 2.36, Cl98 2.87", "Cl98": "H95 1.33, Hf96 2.87"}, "bader_charges_e": {"O94": -1.48, "H95": 0.42, "Hf96": 2.5, "Cl98": -0.42}, "gap_eV": {"r²SCAN+rVV10": 5.54, "HSE06-D3(BJ)": 6.44}, "dipole_e_Å": -0.65}, {"state": "the surface after the step", "is": "a minimum", "lengths_Å": {"Hf96–O94": 1.9}, "bonded_neighbours_Å": {"O94": "Si79 1.63, Hf96 1.90", "Hf96": "O94 1.90, Cl99 2.31, Cl100 2.31, Cl97 2.32"}, "bader_charges_e": {"O94": -1.47, "Hf96": 2.48}, "gap_eV": {"r²SCAN+rVV10": 5.59, "HSE06-D3(BJ)": 6.86}, "band_edges_from_the_vacuum_eV": {"r²SCAN+rVV10": {"highest_filled": -8.07, "lowest_empty": -2.48}, "HSE06-D3(BJ)": {"highest_filled": -9.0, "lowest_empty": -2.14}}, "dipole_e_Å": -0.48}, {"state": "the leaving gas", "is": "a molecule of HCl", "lengths_Å": {"H95–Cl98": 1.28}, "stiff_vibrations_per_cm": [2971], "bonded_neighbours_Å": {"H95": "Cl98 1.28", "Cl98": "H95 1.28"}, "bader_charges_e": {"H95": 0.29, "Cl98": -0.29}, "homo_lumo_gap_eV": {"r²SCAN+rVV10": 7.77, "HSE06-D3(BJ)": 8.29}}]}, "structures": {"about": "Positions in Å of the reacting groups and the atoms that hold them, with the vacuum along +z. The slab is periodic in its plane, so two bonded atoms may be printed a cell apart. The minima and saddles are r²SCAN+rVV10's.", "the path's start": "Si79 -0.67 6.37 14.85; O94 0.15 5.14 15.66; H95 -0.26 4.27 15.49; Hf96 2.20 4.34 16.27; Cl97 4.10 4.13 14.97; Cl98 0.96 2.43 15.40; Cl99 2.65 3.38 18.32; Cl100 2.50 6.59 16.92", "the saddle": "Si79 -0.65 6.35 14.88; O94 0.20 5.18 15.68; H95 0.01 3.84 15.40; Hf96 1.95 4.62 16.56; Cl97 3.79 3.90 15.37; Cl98 0.53 2.51 15.47; Cl99 1.76 3.62 18.63; Cl100 2.64 6.76 17.14", "the path's end": "Si79 -0.63 6.33 14.91; O94 0.11 5.15 15.72; H95 -2.26 2.57 16.41; Hf96 1.01 3.66 16.53; Cl97 0.68 1.56 15.52; Cl98 -1.66 3.15 17.44; Cl99 1.29 3.85 18.84; Cl100 3.18 4.04 15.80"}, "notes_on_the_results": {"doubts": ["The path's start lies 0.42 eV above the adsorbed complex. No path up to it was converged, so a higher saddle may lie there. Or a much easier way may start from that complex.", "Another proposed path, which might be lower, came to nothing in DFT. It reacted in another way first."]}, "run_times": ["search for the step's paths with the learned potential PET-MAD and D3(BJ) (100 atoms): 3,011 s on 16 vCPUs (AMD EPYC).", "first guesses at the step's saddles with the learned potential PET-MAD and D3(BJ) (100 atoms): 475 s on 16 vCPUs (AMD EPYC).", "searches for saddles and their ends with a learned potential, and not DFT, 3 runs (100 atoms): 23 to 117 s each on one shared H100.", "turning groups about their bonds, with no energies: 3 s on 4 vCPUs (AMD EPYC).", "relaxations with a learned potential, and not DFT, 2 runs (98 to 100 atoms): 28 to 34 s each on one shared H100.", "checks of the proposed structures with the learned potential PET-MAD and D3(BJ), 2 runs (100 atoms): 71 to 663 s each on 8 vCPUs (AMD EPYC).", "r²SCAN+rVV10 relaxation in our DFT code, with the learned potential PET-MAD choosing the steps, 10 runs (95 to 100 atoms): 51 to 130 s each on 16 vCPUs (AMD EPYC, Intel Xeon).", "r²SCAN+rVV10 single point in our DFT code, with a search for lower electronic states, 13 runs (95 to 100 atoms): 58 to 163 s each on 16 vCPUs (AMD EPYC, Intel Xeon).", "r²SCAN+rVV10 relaxation of a molecule in our DFT code, with the learned potential PET-MAD choosing the steps, 2 runs (2 to 5 atoms): 17 to 27 s each on 8 vCPUs (AMD EPYC).", "r²SCAN+rVV10 single point of a molecule in our DFT code, with a search for lower electronic states, 2 runs (2 to 5 atoms): 26 to 31 s each on 8 vCPUs (AMD EPYC).", "r²SCAN+rVV10 search for saddles and their ends in our DFT code, with the learned potential PET-MAD choosing the steps (100 atoms): 2,061 s on 16 vCPUs (AMD EPYC).", "search for the lowest product with the learned potential PET-MAD and D3(BJ) (100 atoms): 366 s on 16 vCPUs (AMD EPYC).", "rev-vdW-DF2 single point of a molecule in our DFT code, with a search for lower electronic states, 2 runs (2 to 5 atoms): 19 to 22 s each on 8 vCPUs (AMD EPYC, Intel Xeon).", "RPBE single point of a molecule in our DFT code, with a search for lower electronic states, 2 runs (2 to 5 atoms): 8 to 9 s each on 8 vCPUs (AMD EPYC, Intel Xeon).", "HSE06-D3(BJ) single point of a molecule in our DFT code, with a search for lower electronic states, 2 runs (2 to 5 atoms): 17 to 24 s each on 8 vCPUs (AMD EPYC, Intel Xeon).", "ωB97M-V single point of a molecule in our DFT code, with a search for lower electronic states, 2 runs (2 to 5 atoms): 49 to 54 s each on 8 vCPUs (AMD EPYC, Intel Xeon).", "rev-vdW-DF2 single point in our DFT code, with a search for lower electronic states (95 atoms): 37 s on 16 vCPUs (AMD EPYC).", "RPBE single point in our DFT code, with a search for lower electronic states (95 atoms): 27 s on 16 vCPUs (AMD EPYC).", "HSE06-D3(BJ) single point in our DFT code, with a search for lower electronic states (95 atoms): 11 s on one H200.", "ωB97M-V single point in our DFT code, with a search for lower electronic states (95 atoms): 19 s on one H200.", "rev-vdW-DF2 single points on 4 structures in our DFT code, with a search for lower electronic states (100 atoms): 258 s on 16 vCPUs (AMD EPYC).", "RPBE single points on 4 structures in our DFT code, with a search for lower electronic states (100 atoms): 220 s on 16 vCPUs (Intel Xeon).", "HSE06-D3(BJ) single points on 4 structures in our DFT code, with a search for lower electronic states (100 atoms): 61 s on one H200.", "ωB97M-V single points on 4 structures in our DFT code, with a search for lower electronic states (100 atoms): 94 s on one H200.", "r²SCAN+rVV10 force constants by finite differences in our DFT code, 5 runs (95 to 100 atoms): 149 to 722 s each on 16 vCPUs (AMD EPYC, Intel Xeon).", "r²SCAN+rVV10 force constants by finite differences in our DFT code, 2 runs (2 to 5 atoms): 49 to 82 s each on 8 vCPUs (AMD EPYC, Intel Xeon)."]}